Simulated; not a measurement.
{"film": "amorphous SiO₂ with one OH group to six Si", "gas": "HF", "bond": "Si–O", "reaction": "Si–O + HF → Si–F + H–O", "method": "Plane-wave PAW DFT in VASP 6.6.1, at Γ, in fixed periodic cells with one molecule and no spin. The learned potential PET-MAD, with D3(BJ), proposed paths from each bond's roomiest sides, chose the bonds that DFT repeats, and chose the optimiser's steps. r²SCAN+rVV10 converged every minimum and saddle on its own forces at 400 eV, and relaxed down both sides of each saddle. Vibrations, and the energies that an outcome or a doubt quotes, are also at those settings. The other energies are single points at those structures, at 600 eV and with harder PAW datasets for most non-metals, in r²SCAN+rVV10, r²SCAN, rev-vdW-DF2 and PBE0-D3(BJ), of which the last three may prefer other structures. The top and the products were also tried as a triplet and with opposed spins, in r²SCAN+rVV10.", "cells": "The film is modelled by 5 periodic cells, with no surface, which were chosen from 12 for a low energy and a wide gap. Each was built from chosen groups, with no dangling bond, by Wooten, Winer and Weaire's bond switching on our own rough springs, at a chosen 2.15 g/cm³, so its chemistry is assumed, and a deposited film has more defects. The learned potential PET-MAD-S 1.6 then relaxed each, with or without a brief anneal, and kept whichever of 60 or more local disturbances lowered it, and r²SCAN+rVV10 relaxed it to zero stress. This record uses 3 of them, with their atoms relaxed again in VASP.", "atoms_in_a_cell": {"Si": 36, "O": 75, "H": 6}, "check_against_measurements": "These reactions missed our check against the literature, which is thin, and covers only H₂O and H₂ at Si–O, Ge–O, Si–Si and Si–N. With zero-point energies, r²SCAN+rVV10's lowest energies of reaction were 0.5 to 1.6 eV under four measured enthalpies, in silica, a sodium silicate and amorphous silicon, with one sign right. That mean error of 1.1 eV, or 530% of their size, misses both our first mark of 35% and the looser 0.3 eV that replaced it. Looking afterwards, we found each measured value between our lowest and typical ones, so these quickly made cells' most strained bonds are probably weaker than those that such measurements see. Only two of three measured orders were right, as H₂ came out harder to free from silicon than from its nitride. Two barriers met their mark of 25% on average, which says little: H₂'s release from silicon was 36% too high, and SiO₂'s typical barrier for H₂O matched a value that a model only extrapolates from the growth of cracks.", "known_errors": "In 14 such reactions of small molecules, all four functionals put the top too low against CCSD(T), by 0.16 to 0.23 eV on average (12 to 18%). So their agreement doesn't bound the error, and a rate may be 10³ to 10⁴ times too high at 25 °C, though tunnelling would raise the true one. Their energies of reaction were 0.03 to 0.05 eV off (4 to 8%). At 26 bonds in films, none of them a sulphide or selenide, our second DFT code agreed in r²SCAN+rVV10 to about 0.01 eV (1 to 2%). So did a 2×2×2 mesh, but for In₂O₃ and silicon's Si–Si, where it was 0.05 to 0.08 eV higher (3 to 13%). The search can miss the molecule's lowest pose near a bond, which leaves a barrier too low. The rest is by the learned potential. In a cell twice as wide, tops moved by 0.05 eV on average (3%) and products by 0.08 eV (13%), mostly down. The choice of random bonds leaves a typical value unsure by about 0.2 eV (11% of a top, and 27% of an energy of reaction), and a lowest value depends on these cells' few most strained bonds. In eight cases of silicon's compounds with no metal, a search with twice the effort moved no lowest or median top or energy of reaction by over 0.07 eV (7% of their mean size).", "definitions": "The molecule H–Y splits across one of the film's bonds M–X, to give M–Y and X–H. Here M is Si, X is O, and Y is the molecule's F. Energies over the free gas include the strain of making room in a cell of fixed volume, which a surface would spare, and which can outweigh the bonds' own energies in a dense film or for a large molecule. The molecule reacts alone, inside the film. A second molecule, a surface, a charge or a radical can lower the barrier greatly. Other reactions, as where H goes to an atom that isn't bonded to M, weren't searched, and may be easier or end lower. These products too may lie lower once they have moved further apart. The top is the path's highest saddle, and the barrier counts from the lowest minimum found before it, which is usually the intact molecule near the bond or bound to M. Its way through the film to that minimum isn't included, and may be the slower step. The potential also proposed other forms of the molecule and of the products near the path's two ends, and the ways between those and the path weren't followed. The energy of reaction is that of the products' lowest form found. Where the film relaxed lower once the gas was taken away, energies count from that. Rates are for one bond, by harmonic transition-state theory, with no tunnelling or back reaction. Only the molecule, M, X and X's own H vibrate, none more softly than 60 cm⁻¹. A prefactor goes with the barrier as given, and so holds the zero-point term. The rate at 1 bar is the rate once there times the chance that a molecule is there, in equilibrium with an ideal gas, and free energies have each gas at 1 bar. The film needn't last at these temperatures.", "search": "The cells have 414 such bonds. The potential searched 24 at random, and 24 more whose tops or products were their cell's lowest in a quicker look at the rest. At the random ones it found a saddle at 24. Those counts aren't DFT's. At each bond with a barrier the potential then tried eight more poses of the intact molecule, and any in which the film had moved far or settled was passed over. DFT relaxed the lowest if it looked likely to add at least 0.08 eV and a tenth to the barrier, beyond any lasting change of the film at the path's start. ", "summary_eV": {"the lowest top over the free gas": {"r²SCAN+rVV10": 0.44, "r²SCAN": 0.58, "rev-vdW-DF2": 0.46, "PBE0-D3(BJ)": 0.6, "note": "M and X stay bonded."}, "the barrier at the bond with the lowest top": {"rev-vdW-DF2": 0.89, "PBE0-D3(BJ)": 1.02, "note": "M and X stay bonded."}, "the lowest energy of reaction": {"r²SCAN+rVV10": -0.83, "r²SCAN": -0.68, "rev-vdW-DF2": -0.81, "PBE0-D3(BJ)": -0.69}, "a typical top over the free gas": {"r²SCAN+rVV10": 0.89, "r²SCAN": 1.05, "rev-vdW-DF2": 0.97, "PBE0-D3(BJ)": 1.07, "note": "It's over 3 bonds. M and X stay bonded at 2 of them."}, "a typical barrier": {"r²SCAN+rVV10": 1.2, "r²SCAN": 1.21, "rev-vdW-DF2": 1.15, "PBE0-D3(BJ)": 1.23, "note": "It's over 3 bonds. M and X stay bonded at 2 of them."}, "a typical energy of reaction": {"r²SCAN+rVV10": -0.03, "r²SCAN": 0.13, "rev-vdW-DF2": 0.04, "PBE0-D3(BJ)": 0.12, "note": "It's over 3 bonds. M and X stay bonded at 2 of them."}}, "methods_agree_on": {"the sign of the lowest energy of reaction": true, "the sign of a typical energy of reaction": false, "the order of the bonds' tops": true, "the order of their energies of reaction": true}, "bonds": [{"cell": 2, "atoms_M_and_X": [3, 56], "chosen_for": "a low top", "outcome": "The path has one saddle. The barrier counts from another minimum of the molecule's, which lies 0.05 eV under the path's start. M and X stay bonded in the products.", "over_the_free_gas_and_the_bare_film_eV": {"before the top": {"r²SCAN": -0.39, "rev-vdW-DF2": -0.42, "PBE0-D3(BJ)": -0.43}, "top": {"r²SCAN+rVV10": 0.44, "r²SCAN": 0.58, "rev-vdW-DF2": 0.46, "PBE0-D3(BJ)": 0.6}, "products": {"r²SCAN+rVV10": 0.16, "r²SCAN": 0.3, "rev-vdW-DF2": 0.23, "PBE0-D3(BJ)": 0.31}}, "barrier_eV": {"rev-vdW-DF2": 0.89, "PBE0-D3(BJ)": 1.02}, "r²SCAN+rVV10": {"zero-point_energies_to_add_eV": {"before the top": 0.07, "top": 0.01, "products": 0.11}, "top's_imaginary_wavenumber_with_the_rest_of_the_film_held_per_cm": 365, "bare_film": {"M's_neighbours_Å": "O 1.61, O 1.61, O 1.62, O 1.63", "X's_neighbours_Å": "Si 1.61, Si 1.63", "angles_at_X_from_M_degrees": [130], "distances_Å": {"M–X": 1.61}, "Bader_charges": {"M": 3.26, "X": -1.63}, "gap_at_Γ_eV": {"r²SCAN+rVV10": 6.28, "PBE0-D3(BJ)": 8.32}}, "before the top": {"distances_Å": {"M–X": 1.61, "M–Y": 3.65, "Y–H": 0.95, "X–H": 3.24}, "Bader_charges": {"M": 3.26, "X": -1.63, "Y": -0.8, "H": 0.76}, "Y's_neighbours_Å": "H 0.95", "gap_at_Γ_eV": {"r²SCAN+rVV10": 6.18, "PBE0-D3(BJ)": 8.22}}, "top": {"distances_Å": {"M–X": 1.74, "M–Y": 2.01, "Y–H": 1.3, "X–H": 1.1}, "Bader_charges": {"M": 3.26, "X": -1.57, "Y": -0.8, "H": 0.69}, "gap_at_Γ_eV": {"r²SCAN+rVV10": 6.2, "PBE0-D3(BJ)": 8.24}}, "products": {"distances_Å": {"M–X": 1.84, "M–Y": 1.71, "Y–H": 1.93, "X–H": 0.98}, "Bader_charges": {"M": 3.28, "X": -1.51, "Y": -0.85, "H": 0.68}, "Y's_neighbours_Å": "Si 1.71", "gap_at_Γ_eV": {"r²SCAN+rVV10": 6.03, "PBE0-D3(BJ)": 8.07}}, "atoms_about_M_at_the_top_Å": "Si(M) 0.00 0.00 0.00; O 0.22 -1.19 1.07; O -1.37 0.86 0.07; O 1.18 1.07 0.53; O(X) 0.74 -0.15 -1.57; F(Y) -1.04 -1.31 -1.11; H(H) -0.05 -0.86 -1.84; Si 1.10 2.65 0.79; Si -1.76 2.31 0.71; Si 2.32 -0.12 -2.16; O 3.33 -0.07 -0.92; H -1.76 -3.02 -1.58; O 2.47 1.19 -3.06; O 2.37 -1.45 -3.06; O 0.68 -3.48 -2.95; O -1.80 -3.83 -2.12", "rates": {"25 °C": {"log10_prefactor_per_s": 13.0, "log10_rate_once_there_per_s": -3.4, "log10_rate_at_1_bar_per_s": -3.4, "its_range_over_the_methods": [-4.8, -2.5], "free_energy_of_reaction_eV": 0.69}, "400 °C": {"log10_prefactor_per_s": 12.3, "log10_rate_once_there_per_s": 5.1, "log10_rate_at_1_bar_per_s": 2.1, "its_range_over_the_methods": [0.9, 2.1], "free_energy_of_reaction_eV": 1.26}, "900 °C": {"log10_prefactor_per_s": 12.1, "log10_rate_once_there_per_s": 7.9, "log10_rate_at_1_bar_per_s": 3.6, "its_range_over_the_methods": [2.9, 3.6], "free_energy_of_reaction_eV": 2.0}}}}, {"cell": 2, "atoms_M_and_X": [11, 60], "chosen_for": "being typical", "outcome": "The path has one saddle. The barrier counts from another minimum of the molecule's, which lies 0.26 eV under the path's start.", "over_the_free_gas_and_the_bare_film_eV": {"before the top": {"r²SCAN+rVV10": -0.62, "r²SCAN": -0.48, "rev-vdW-DF2": -0.51, "PBE0-D3(BJ)": -0.5}, "top": {"r²SCAN+rVV10": 0.78, "r²SCAN": 0.93, "rev-vdW-DF2": 0.88, "PBE0-D3(BJ)": 0.94}, "products": {"r²SCAN+rVV10": -0.18, "r²SCAN": -0.05, "rev-vdW-DF2": -0.04, "PBE0-D3(BJ)": -0.07}}, "barrier_eV": {"r²SCAN+rVV10": 1.4, "r²SCAN": 1.41, "rev-vdW-DF2": 1.38, "PBE0-D3(BJ)": 1.44}, "r²SCAN+rVV10": {"zero-point_energies_to_add_eV": {"before the top": 0.08, "top": 0.02, "products": 0.1}, "top's_imaginary_wavenumber_with_the_rest_of_the_film_held_per_cm": 174, "bare_film": {"M's_neighbours_Å": "O 1.61, O 1.62, O 1.63, O 1.63", "X's_neighbours_Å": "Si 1.62, Si 1.63", "angles_at_X_from_M_degrees": [142], "distances_Å": {"M–X": 1.62}, "Bader_charges": {"M": 3.25, "X": -1.64}, "gap_at_Γ_eV": {"r²SCAN+rVV10": 6.28, "PBE0-D3(BJ)": 8.32}}, "before the top": {"distances_Å": {"M–X": 1.6, "M–Y": 3.72, "Y–H": 0.98, "X–H": 3.01}, "Bader_charges": {"M": 3.25, "X": -1.63, "Y": -0.8, "H": 0.75}, "Y's_neighbours_Å": "H 0.98", "gap_at_Γ_eV": {"r²SCAN+rVV10": 6.23, "PBE0-D3(BJ)": 8.27}}, "top": {"distances_Å": {"M–X": 1.75, "M–Y": 2.04, "Y–H": 1.29, "X–H": 1.08}, "Bader_charges": {"M": 3.26, "X": -1.56, "Y": -0.81, "H": 0.69}, "gap_at_Γ_eV": {"r²SCAN+rVV10": 6.04, "PBE0-D3(BJ)": 8.09}}, "products": {"distances_Å": {"M–X": 2.72, "M–Y": 1.59, "Y–H": 3.25, "X–H": 0.97}, "Bader_charges": {"M": 3.26, "X": -1.48, "Y": -0.85, "H": 0.67}, "Y's_neighbours_Å": "Si 1.59", "gap_at_Γ_eV": {"r²SCAN+rVV10": 6.14, "PBE0-D3(BJ)": 8.2}}, "atoms_about_M_at_the_top_Å": "Si(M) 0.00 0.00 0.00; O -0.43 -0.11 1.55; O 0.44 -1.35 -0.82; O 1.41 0.84 0.18; O(X) -0.66 1.13 -1.16; H(H) -1.58 0.56 -1.15; F(Y) -1.93 -0.48 -0.47; H -1.13 -0.73 1.80; Si 1.86 -2.11 -0.89; Si 2.92 0.48 -0.24; Si -0.45 2.59 -1.94; H -3.49 -0.79 -1.10; O 1.10 2.76 -2.30; O -1.09 3.68 -0.91; O -2.78 -2.96 0.52; O -1.40 2.46 -3.22; O -4.20 -1.44 -1.24", "rates": {"25 °C": {"log10_prefactor_per_s": 13.3, "log10_rate_once_there_per_s": -10.4, "log10_rate_at_1_bar_per_s": -10.4, "its_range_over_the_methods": [-11.2, -10.1], "free_energy_of_reaction_eV": 0.33}, "400 °C": {"log10_prefactor_per_s": 12.9, "log10_rate_once_there_per_s": 2.4, "log10_rate_at_1_bar_per_s": -0.6, "its_range_over_the_methods": [-1.8, -0.6], "free_energy_of_reaction_eV": 0.89}, "900 °C": {"log10_prefactor_per_s": 12.7, "log10_rate_once_there_per_s": 6.7, "log10_rate_at_1_bar_per_s": 2.0, "its_range_over_the_methods": [1.3, 2.0], "free_energy_of_reaction_eV": 1.61}}}}, {"cell": 3, "atoms_M_and_X": [4, 111], "chosen_for": "low products", "outcome": "The path has one saddle. The barrier counts from another minimum of the molecule's, which lies 0.23 eV under the path's start. The products' lowest form is 0.16 eV under the path's own end.", "over_the_free_gas_and_the_bare_film_eV": {"before the top": {"r²SCAN+rVV10": -0.56, "r²SCAN": -0.42, "rev-vdW-DF2": -0.54, "PBE0-D3(BJ)": -0.48}, "top": {"r²SCAN+rVV10": 0.76, "r²SCAN": 0.92, "rev-vdW-DF2": 0.75, "PBE0-D3(BJ)": 0.92}, "products": {"r²SCAN+rVV10": -0.83, "r²SCAN": -0.68, "rev-vdW-DF2": -0.81, "PBE0-D3(BJ)": -0.69}}, "barrier_eV": {"r²SCAN+rVV10": 1.32, "r²SCAN": 1.34, "rev-vdW-DF2": 1.29, "PBE0-D3(BJ)": 1.39}, "r²SCAN+rVV10": {"zero-point_energies_to_add_eV": {"before the top": 0.07, "top": -0.01, "products": 0.09}, "top's_imaginary_wavenumber_with_the_rest_of_the_film_held_per_cm": 384, "bare_film": {"M's_neighbours_Å": "O 1.59, O 1.61, O 1.62, O 1.64", "X's_neighbours_Å": "Si 1.62, Si 1.63", "angles_at_X_from_M_degrees": [138], "distances_Å": {"M–X": 1.62}, "Bader_charges": {"M": 3.27, "X": -1.63}, "gap_at_Γ_eV": {"r²SCAN+rVV10": 6.12, "PBE0-D3(BJ)": 8.18}}, "before the top": {"distances_Å": {"M–X": 1.62, "M–Y": 3.63, "Y–H": 0.95, "X–H": 3.77}, "Bader_charges": {"M": 3.27, "X": -1.63, "Y": -0.79, "H": 0.75}, "Y's_neighbours_Å": "H 0.95", "gap_at_Γ_eV": {"r²SCAN+rVV10": 6.0, "PBE0-D3(BJ)": 8.08}}, "top": {"distances_Å": {"M–X": 1.81, "M–Y": 2.0, "Y–H": 1.13, "X–H": 1.23}, "Bader_charges": {"M": 3.26, "X": -1.57, "Y": -0.79, "H": 0.69}, "gap_at_Γ_eV": {"r²SCAN+rVV10": 5.99, "PBE0-D3(BJ)": 8.05}}, "products": {"distances_Å": {"M–X": 3.14, "M–Y": 1.59, "Y–H": 2.89, "X–H": 0.97}, "Bader_charges": {"M": 3.28, "X": -1.46, "Y": -0.85, "H": 0.65}, "Y's_neighbours_Å": "Si 1.59", "gap_at_Γ_eV": {"r²SCAN+rVV10": 5.82, "PBE0-D3(BJ)": 7.88}}, "atoms_about_M_at_the_top_Å": "Si(M) 0.00 0.00 0.00; O 0.10 0.39 -1.54; O -1.60 -0.27 0.30; O 0.59 -1.53 0.30; O(X) 1.51 0.78 0.60; F(Y) -0.38 1.79 0.79; H(H) 0.74 1.69 0.87; Si 0.98 -2.05 1.79; Si 3.10 1.02 0.20; O -2.04 0.33 2.81; O 3.19 1.42 -1.35; O -2.86 2.52 -0.70; O 3.94 -0.35 0.48; O 3.59 2.21 1.18", "rates": {"25 °C": {"log10_prefactor_per_s": 13.3, "log10_rate_once_there_per_s": -9.1, "log10_rate_at_1_bar_per_s": -9.1, "its_range_over_the_methods": [-10.3, -8.4], "free_energy_of_reaction_eV": -0.33}, "400 °C": {"log10_prefactor_per_s": 12.5, "log10_rate_once_there_per_s": 2.6, "log10_rate_at_1_bar_per_s": 0.0, "its_range_over_the_methods": [-1.2, 0.1], "free_energy_of_reaction_eV": 0.21}, "900 °C": {"log10_prefactor_per_s": 12.2, "log10_rate_once_there_per_s": 6.5, "log10_rate_at_1_bar_per_s": 2.5, "its_range_over_the_methods": [1.8, 2.5], "free_energy_of_reaction_eV": 0.91}}}}, {"cell": 3, "atoms_M_and_X": [8, 46], "chosen_for": "a low top", "outcome": "The path has one saddle. The barrier counts from another minimum of the molecule's, which lies 0.31 eV under the path's start. That minimum was found close by in another search, which may not be among these runs.", "over_the_free_gas_and_the_bare_film_eV": {"before the top": {"r²SCAN+rVV10": -0.72, "r²SCAN": -0.59, "rev-vdW-DF2": -0.64, "PBE0-D3(BJ)": -0.63}, "top": {"r²SCAN+rVV10": 0.49, "r²SCAN": 0.64, "rev-vdW-DF2": 0.56, "PBE0-D3(BJ)": 0.63}, "products": {"r²SCAN+rVV10": -0.69, "r²SCAN": -0.56, "rev-vdW-DF2": -0.46, "PBE0-D3(BJ)": -0.57}}, "barrier_eV": {"r²SCAN+rVV10": 1.21, "r²SCAN": 1.22, "rev-vdW-DF2": 1.21, "PBE0-D3(BJ)": 1.26}, "r²SCAN+rVV10": {"zero-point_energies_to_add_eV": {"before the top": 0.08, "top": 0.01, "products": 0.1}, "top's_imaginary_wavenumber_with_the_rest_of_the_film_held_per_cm": 323, "film_relaxed_lower_by_eV": 0.08, "bare_film": {"M's_neighbours_Å": "O 1.62, O 1.63, O 1.63, O 1.64", "X's_neighbours_Å": "Si 1.64, Si 1.64", "angles_at_X_from_M_degrees": [120], "distances_Å": {"M–X": 1.64}, "Bader_charges": {"M": 3.26, "X": -1.63}, "gap_at_Γ_eV": {"r²SCAN+rVV10": 6.23, "PBE0-D3(BJ)": 8.28}}, "before the top": {"distances_Å": {"M–X": 1.64, "M–Y": 4.47, "Y–H": 0.97, "X–H": 4.39}, "Bader_charges": {"M": 3.26, "X": -1.63, "Y": -0.79, "H": 0.75}, "Y's_neighbours_Å": "H 0.97", "gap_at_Γ_eV": {"r²SCAN+rVV10": 6.1, "PBE0-D3(BJ)": 8.17}}, "top": {"distances_Å": {"M–X": 1.8, "M–Y": 2.1, "Y–H": 1.28, "X–H": 1.11}, "Bader_charges": {"M": 3.26, "X": -1.55, "Y": -0.8, "H": 0.69}, "gap_at_Γ_eV": {"r²SCAN+rVV10": 6.16, "PBE0-D3(BJ)": 8.22}}, "products": {"distances_Å": {"M–X": 2.9, "M–Y": 1.59, "Y–H": 2.01, "X–H": 0.96}, "Bader_charges": {"M": 3.28, "X": -1.45, "Y": -0.85, "H": 0.65}, "Y's_neighbours_Å": "Si 1.59", "gap_at_Γ_eV": {"r²SCAN+rVV10": 6.18, "PBE0-D3(BJ)": 8.23}}, "atoms_about_M_at_the_top_Å": "Si(M) 0.00 0.00 0.00; O -0.44 -0.36 -1.50; O 1.37 -0.74 0.42; O -1.23 -0.63 0.89; O(X) 0.09 1.55 0.91; H(H) 0.69 1.96 0.07; F(Y) 1.08 1.48 -1.04; H 2.15 0.60 -1.82; Si 0.73 1.61 2.48; O 2.07 0.72 2.48; O -0.36 1.00 3.43; O 2.91 0.13 -2.23; O 1.03 3.12 2.87; O 1.17 4.43 -1.48", "rates": {"25 °C": {"log10_prefactor_per_s": 13.3, "log10_rate_once_there_per_s": -7.1, "log10_rate_at_1_bar_per_s": -7.1, "its_range_over_the_methods": [-8.1, -7.1], "free_energy_of_reaction_eV": -0.19}, "400 °C": {"log10_prefactor_per_s": 12.7, "log10_rate_once_there_per_s": 3.7, "log10_rate_at_1_bar_per_s": 1.6, "its_range_over_the_methods": [0.5, 1.6], "free_energy_of_reaction_eV": 0.35}, "900 °C": {"log10_prefactor_per_s": 12.5, "log10_rate_once_there_per_s": 7.3, "log10_rate_at_1_bar_per_s": 3.3, "its_range_over_the_methods": [2.6, 3.3], "free_energy_of_reaction_eV": 1.04}}}}, {"cell": 3, "atoms_M_and_X": [10, 83], "chosen_for": "being typical", "outcome": "The path has one saddle. The barrier counts from another minimum of the molecule's, which lies 0.28 eV under the path's start. That one's relaxation stopped short of convergence, with a largest force of 0.05 eV/Å. M and X stay bonded in the products.", "over_the_free_gas_and_the_bare_film_eV": {"before the top": {"r²SCAN+rVV10": -0.06, "r²SCAN": 0.1, "rev-vdW-DF2": 0.06, "PBE0-D3(BJ)": 0.1}, "top": {"r²SCAN+rVV10": 0.89, "r²SCAN": 1.06, "rev-vdW-DF2": 0.97, "PBE0-D3(BJ)": 1.08}, "products": {"r²SCAN+rVV10": 0.13, "r²SCAN": 0.3, "rev-vdW-DF2": 0.12, "PBE0-D3(BJ)": 0.31}}, "barrier_eV": {"r²SCAN+rVV10": 0.95, "r²SCAN": 0.96, "rev-vdW-DF2": 0.91, "PBE0-D3(BJ)": 0.98}, "r²SCAN+rVV10": {"zero-point_energies_to_add_eV": {"before the top": 0.08, "top": 0.01, "products": 0.09}, "top's_imaginary_wavenumber_with_the_rest_of_the_film_held_per_cm": 416, "bare_film": {"M's_neighbours_Å": "O 1.59, O 1.61, O 1.62, O 1.62", "X's_neighbours_Å": "Si 1.62, Si 1.62", "angles_at_X_from_M_degrees": [131], "distances_Å": {"M–X": 1.62}, "Bader_charges": {"M": 3.27, "X": -1.63}, "gap_at_Γ_eV": {"r²SCAN+rVV10": 6.12, "PBE0-D3(BJ)": 8.18}}, "before the top": {"distances_Å": {"M–X": 1.62, "M–Y": 2.53, "Y–H": 0.99, "X–H": 3.48}, "Bader_charges": {"M": 3.26, "X": -1.62, "Y": -0.8, "H": 0.74}, "Y's_neighbours_Å": "H 0.99", "gap_at_Γ_eV": {"r²SCAN+rVV10": 6.08, "PBE0-D3(BJ)": 8.15}}, "top": {"distances_Å": {"M–X": 1.74, "M–Y": 2.01, "Y–H": 1.3, "X–H": 1.11}, "Bader_charges": {"M": 3.27, "X": -1.56, "Y": -0.81, "H": 0.69}, "gap_at_Γ_eV": {"r²SCAN+rVV10": 5.96, "PBE0-D3(BJ)": 8.02}}, "products": {"distances_Å": {"M–X": 2.0, "M–Y": 1.65, "Y–H": 2.81, "X–H": 1.01}, "Bader_charges": {"M": 3.28, "X": -1.53, "Y": -0.86, "H": 0.69}, "Y's_neighbours_Å": "Si 1.65", "gap_at_Γ_eV": {"r²SCAN+rVV10": 6.0, "PBE0-D3(BJ)": 8.06}}, "atoms_about_M_at_the_top_Å": "Si(M) 0.00 0.00 0.00; O -1.57 0.31 0.00; O 0.77 -0.18 1.42; O 0.58 1.42 -0.59; O(X) 0.74 -0.96 -1.25; F(Y) -0.51 -1.93 0.24; H(H) 0.28 -1.85 -0.79; Si 2.26 -0.75 1.69; Si 0.71 -0.79 -2.92; O -0.56 0.17 -3.07; H -1.66 -2.62 1.64; H 3.04 -1.62 -0.78; O 3.03 -2.24 -1.53; O 1.98 -0.15 -3.64; O 0.44 -2.26 -3.47; O -1.76 -3.52 1.98; O -1.29 -3.66 -2.10; O -0.12 -4.69 0.13", "rates": {"25 °C": {"log10_prefactor_per_s": 13.9, "log10_rate_once_there_per_s": -2.1, "log10_rate_at_1_bar_per_s": -9.5, "its_range_over_the_methods": [-12.7, -9.5], "free_energy_of_reaction_eV": 0.64}, "400 °C": {"log10_prefactor_per_s": 13.4, "log10_rate_once_there_per_s": 6.2, "log10_rate_at_1_bar_per_s": -1.3, "its_range_over_the_methods": [-2.7, -1.3], "free_energy_of_reaction_eV": 1.23}, "900 °C": {"log10_prefactor_per_s": 13.2, "log10_rate_once_there_per_s": 9.1, "log10_rate_at_1_bar_per_s": 1.6, "its_range_over_the_methods": [0.8, 1.6], "free_energy_of_reaction_eV": 2.0}}}}, {"cell": 3, "atoms_M_and_X": [20, 59], "chosen_for": "being typical", "outcome": "The path has one saddle. With the rest of the film held, the reacting atoms have no unstable vibration at the top, so their softest stands in for it, and any rate is rougher. The products' lowest form is 0.22 eV under the path's own end. M and X stay bonded in the products.", "over_the_free_gas_and_the_bare_film_eV": {"before the top": {"r²SCAN+rVV10": -0.25, "r²SCAN": -0.08, "rev-vdW-DF2": -0.1, "PBE0-D3(BJ)": -0.06}, "top": {"r²SCAN+rVV10": 1.0, "r²SCAN": 1.17, "rev-vdW-DF2": 1.05, "PBE0-D3(BJ)": 1.2}, "products": {"r²SCAN+rVV10": -0.04, "r²SCAN": 0.12, "rev-vdW-DF2": 0.04, "PBE0-D3(BJ)": 0.14}}, "barrier_eV": {"r²SCAN+rVV10": 1.25, "r²SCAN": 1.25, "rev-vdW-DF2": 1.15, "PBE0-D3(BJ)": 1.26}, "r²SCAN+rVV10": {"zero-point_energies_to_add_eV": {"before the top": 0.08, "top": 0.05, "products": 0.11}, "bare_film": {"M's_neighbours_Å": "O 1.60, O 1.61, O 1.62, O 1.62", "X's_neighbours_Å": "Si 1.60, Si 1.61", "angles_at_X_from_M_degrees": [156], "distances_Å": {"M–X": 1.61}, "Bader_charges": {"M": 3.27, "X": -1.63}, "gap_at_Γ_eV": {"r²SCAN+rVV10": 6.12, "PBE0-D3(BJ)": 8.18}}, "before the top": {"distances_Å": {"M–X": 1.64, "M–Y": 3.04, "Y–H": 0.95, "X–H": 1.68}, "Bader_charges": {"M": 3.27, "X": -1.62, "Y": -0.8, "H": 0.77}, "Y's_neighbours_Å": "H 0.95", "gap_at_Γ_eV": {"r²SCAN+rVV10": 6.12, "PBE0-D3(BJ)": 8.18}}, "top": {"distances_Å": {"M–X": 1.79, "M–Y": 1.94, "Y–H": 1.41, "X–H": 1.04}, "Bader_charges": {"M": 3.27, "X": -1.56, "Y": -0.83, "H": 0.7}, "gap_at_Γ_eV": {"r²SCAN+rVV10": 6.04, "PBE0-D3(BJ)": 8.11}}, "products": {"distances_Å": {"M–X": 1.88, "M–Y": 1.68, "Y–H": 3.19, "X–H": 1.0}, "Bader_charges": {"M": 3.28, "X": -1.53, "Y": -0.86, "H": 0.71}, "Y's_neighbours_Å": "Si 1.68", "gap_at_Γ_eV": {"r²SCAN+rVV10": 5.98, "PBE0-D3(BJ)": 8.05}}, "atoms_about_M_at_the_top_Å": "Si(M) 0.00 0.00 0.00; O -0.50 -0.52 -1.43; O -0.71 -0.73 1.26; O -0.68 1.51 0.10; O(X) 1.68 0.60 -0.15; F(Y) 1.21 -1.51 0.05; H(H) 2.03 -0.37 -0.12; Si -1.03 -2.29 1.53; H 0.78 -2.82 -1.37; O -1.21 -3.09 0.11; Si 2.81 1.82 -0.38; O 2.07 3.22 -0.27; O 1.36 -3.38 -1.91; O 3.86 1.63 0.82; O 3.55 1.57 -1.79; O 3.73 -2.03 -1.80; Si 2.91 -3.42 -1.49", "rates": {"25 °C": {"log10_prefactor_per_s": 12.8, "log10_rate_once_there_per_s": -8.3, "log10_rate_at_1_bar_per_s": -12.1, "its_range_over_the_methods": [-15.5, -12.1], "free_energy_of_reaction_eV": 0.49}, "400 °C": {"log10_prefactor_per_s": 12.5, "log10_rate_once_there_per_s": 3.1, "log10_rate_at_1_bar_per_s": -2.5, "its_range_over_the_methods": [-4.0, -2.5], "free_energy_of_reaction_eV": 1.09}, "900 °C": {"log10_prefactor_per_s": 12.3, "log10_rate_once_there_per_s": 7.0, "log10_rate_at_1_bar_per_s": 0.8, "its_range_over_the_methods": [0.0, 0.8], "free_energy_of_reaction_eV": 1.86}}}}], "run_times": ["r²SCAN+rVV10 relaxation of the film alone, in VASP, 3 runs (117 atoms): 204 to 357 s each on 16 vCPUs (AMD EPYC, Intel Xeon).", "a search for the reaction's paths with the learned potential PET-MAD and D3(BJ), 3 runs (119 atoms): 3,065 to 4,504 s each on 8 vCPUs (AMD EPYC, Intel Xeon).", "r²SCAN+rVV10 search for the saddle and its two sides, in VASP, with the learned potential PET-MAD choosing the steps, 6 runs (119 atoms): 1,241 to 4,359 s each on 16 vCPUs (AMD EPYC, Intel Xeon).", "r²SCAN+rVV10 relaxation of the products, in VASP, with the learned potential PET-MAD choosing the steps, 6 runs (119 atoms): 208 to 754 s each on 16 vCPUs (AMD EPYC, Intel Xeon).", "r²SCAN+rVV10 relaxation of the film once the gas is taken out, in VASP, with the learned potential PET-MAD choosing the steps, 7 runs (117 atoms): 285 to 1,139 s each on 16 vCPUs (AMD EPYC).", "a search for the molecule's other poses with the learned potential PET-MAD and D3(BJ), 6 runs (119 atoms): 76 to 140 s each on 4 vCPUs (AMD EPYC).", "single points in r²SCAN+rVV10, then rev-vdW-DF2, then r²SCAN, then PBE0-D3(BJ), in VASP, 22 runs (2 to 119 atoms): 238 to 2,530 s each on 16 vCPUs (AMD EPYC, Intel Xeon).", "r²SCAN+rVV10 vibrations of the reacting atoms, by finite differences, in VASP, 24 runs (117 to 119 atoms): 653 to 2,008 s each on 16 vCPUs (AMD EPYC, Intel Xeon).", "r²SCAN+rVV10 single points with no spin, opposed spins and as a triplet, in VASP, 12 runs (119 atoms): 711 to 1,871 s each on 16 vCPUs (AMD EPYC, Intel Xeon).", "r²SCAN+rVV10 relaxation of the intact molecule, in VASP, with the learned potential PET-MAD choosing the steps (119 atoms): 1,059 s on 16 vCPUs (AMD EPYC).", "r²SCAN+rVV10 relaxation and vibrations of the free gas, in VASP (2 atoms): 341 s on 16 vCPUs (Intel Xeon)."]}